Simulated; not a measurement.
{"formula": "LiAc3Co2O9", "space_group": "P-3m1", "property": "Bader charges", "method": {"name": "r²SCAN+U (U = 2.3 eV on Co), with Bader's analysis of the density", "program": "our DFT code", "known_error": "In our tests on over 100 crystals, our DFT code's and VASP's mean charges of an element differed by 0.01 e in the median, and by about 0.3 e at most, in perchlorates, where our DFT code's match a calculation with all the electrons."}, "notes": ["A Bader charge is not an oxidation state: in a salt it's usually smaller, and in an alloy it also counts how the atoms share the space.", "Our own script averages the atoms' charges, and gives any maximum of the density on a bond between two like atoms of a non-metal or metalloid to those atoms.", "The values leave out spin–orbit coupling.", "The remaining notes are on the crystal's structure and ground state.", "In our tests on oxides, the gap in r²SCAN with a U missed measured ones by 0.5 eV on average, and was about as often too wide as too narrow.", "With spin–orbit coupling a gap in r²SCAN+U is usually too narrow, so it needn't be nearer the real one than the gap without.", "r²SCAN+U can choose the wrong magnetic order, or give one to a crystal that really has none."], "caution": "The crystal's structure or ground state is in some doubt; see the notes after the results.", "values": {"mean_charges_e": {"Li": 0.9, "Co": 1.65, "Ac": 2.29, "O": -1.23}, "mean_basin_volumes_Å3": {"Li": 2.7, "Co": 6.5, "Ac": 19.2, "O": 11.4}}, "structure": {"cell": {"a": 5.49, "c": 6.745}, "sites": [["Li", "1a", 0, 0, 0], ["Co", "2d", "1/3", "2/3", 0.3296], ["Ac", "1b", 0, 0, 0.5], ["Ac", "2d", "1/3", "2/3", 0.8367], ["O", "3f", 0.5, 0, 0.5], ["O", "6i", 0.175, 0.825, 0.1768]], "relaxed_in": "r²SCAN+U (U = 2.3 eV on Co)", "starting_structure": "a calculated one from the Alexandria database"}, "ground_state": {"method": "r²SCAN+U", "program": "our DFT code", "energy_above_hull_meV_per_atom": 0, "magnetic_order": "antiferromagnetic"}, "notes_on_the_results": {"notes": ["The remaining notes are on the crystal's structure and ground state.", "The ground state's band edges weren't searched for again with spin–orbit coupling, so its gap with that may be too wide."]}, "run_times": {"this_property": ["Our DFT code, r²SCAN+U single point with Bader charges (30 atoms, 144 k-points, spin-polarised): 69 s on 16 vCPUs (AMD EPYC)."]}}